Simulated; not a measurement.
{"formula": "SrTiGeO5", "space_group": "P2_1/c", "property": "Bader charges", "method": {"name": "r²SCAN, with Bader's analysis of the density", "program": "our DFT code", "known_error": "In our tests on over 100 crystals, our DFT code's and VASP's mean charges of an element differed by 0.01 e in the median, and by about 0.3 e at most, in perchlorates, where our DFT code's match a calculation with all the electrons."}, "notes": ["Sites are numbered by element in the order of the structure's list, and are given only where an element's atoms differ by 0.05 e or more.", "A Bader charge is not an oxidation state: in a salt it's usually smaller, and in an alloy it also counts how the atoms share the space.", "Our own script averages the atoms' charges, and gives any maximum of the density on a bond between two like atoms of a non-metal or metalloid to those atoms.", "The remaining notes are on the crystal's structure and ground state.", "In a wide-gap oxide of Ti, V, Nb, Ta, Mo or W, the gap in r²SCAN is typically 0 to 15% below the measured edge of absorption, by our tests."], "structure": {"cell": {"a": 6.801, "b": 9.08, "c": 7.228, "beta": 113.48}, "sites": [["Sr", "4e", 0.2529, 0.0792, 0.2453], ["Ti", "4e", 0.2491, 0.7476, 0.988], ["Ge", "4e", 0.2489, 0.0635, 0.7482], ["O", "4e", 0.0546, 0.1842, 0.5843], ["O", "4e", 0.1499, 0.5457, 0.393], ["O", "4e", 0.2516, 0.6911, 0.7504], ["O", "4e", 0.3461, 0.5439, 0.1008], ["O", "4e", 0.4438, 0.1819, 0.9162]], "relaxed_in": "r²SCAN", "starting_structure": "a calculated one from the Materials Project"}, "values": {"mean_charges_e": {"Sr": 1.66, "Ti": 2.38, "Ge": 2.45, "O": -1.3}, "charges_of_unlike_sites_e": {"O1": -1.32, "O2": -1.33, "O3": -1.19, "O4": -1.33, "O5": -1.33}, "mean_basin_volumes_Å3": {"Sr": 16.3, "Ti": 6.9, "Ge": 7.8, "O": 14.3}}, "ground_state": {"method": "r²SCAN", "program": "our DFT code", "energy_above_hull_meV_per_atom": 0, "magnetic_order": "none"}, "run_times": {"this_property": ["Our DFT code, r²SCAN single point with Bader charges (32 atoms, 100 k-points): 17 s on 16 vCPUs (AMD EPYC)."]}}